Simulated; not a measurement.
{"formula": "TaW5Mo2", "space_group": "Pbam", "property": "plasma frequency and Fermi velocity", "method": {"name": "r²SCAN", "program": "The DFT code and BoltzTraP2 26.3.1", "known_error": "In our tests on 28 metals, its plasma frequencies missed the measured ones by 13% in the median and were mostly too high, most of all in the magnets Fe and FeSn, at 1.7 and 2.6 times the measured."}, "notes": ["The sums over the Fermi surface are at 300 K, without spin–orbit coupling. The plasma frequency is Drude's, unscreened. All electrons are taken to have one mean free path λ, which isn't calculated. Correlations that make electrons heavier are left out."], "caution": "Some of these results are doubtful; see the notes after them.", "structure": {"cell": {"a": 6.355, "b": 12.72, "c": 3.177}, "sites": [["Ta", "2a", 0, 0, 0], ["W", "2c", 0, 0.5, 0], ["W", "4g", 0.0018, 0.2504, 0], ["W", "4h", 0.2461, 0.6264, 0.5], ["Mo", "4h", 0.2488, 0.374, 0.5]], "relaxed_in": "r²SCAN", "starting_structure": "a calculated one from the Alexandria database"}, "values": {"plasma_frequency_eV": 6.41, "rms_fermi_velocity_1e5_m_per_s": 8.18, "resistivity_times_mean_free_path_1e-16_ohm_m2": 10.6, "lowest_plasma_frequency_eV": 6.27, "highest_plasma_frequency_eV": 6.51, "resistivity_times_mean_free_path_along_best_axis_1e-16_ohm_m2": 10.4, "resistivity_times_mean_free_path_along_worst_axis_1e-16_ohm_m2": 11.0}, "ground_state": {"method": "r²SCAN", "program": "dft", "energy_above_hull_meV_per_atom": 6, "magnetic_order": "none"}, "notes_on_the_results": {"notes": ["The plasma frequency is 6.51 eV along c, 6.44 along a and 6.27 along b, with a root mean square of 6.41. On their own k-mesh, these sums have 0.38 states per eV and atom at the Fermi level.", "The resistivity times λ is 10.4 × 10⁻¹⁶ Ω m² along c, 10.5 along a and 11.0 along b, with a harmonic mean of 10.6.", "A check of the slopes at some points suggests that the interpolation makes the plasma frequency about 6% too low."]}, "run_times": {"this_property": ["r²SCAN single point with band energies, 42 runs (16 atoms, 180 k-points): from 14 s (bands at 160 k-points) to 63 s (bands at 770 k-points) on 16 vCPUs (AMD EPYC), summing to 27 min.", "BoltzTraP2, band interpolation and Boltzmann transport, 5 runs (16 atoms): from 9 s (13 bands, 64 irreducible k-points) to 40 s (14 bands, 2,541 irreducible k-points) on 4 vCPUs (AMD EPYC), summing to 86 s.", "BoltzTraP2, band interpolation and Boltzmann transport, 2 runs (16 atoms, 14 bands): 2.7 min (6,930 irreducible k-points) and 14 min (14,040 irreducible k-points) on 32 vCPUs (AMD EPYC).", "Together these used 16 vCPU-hours."]}}